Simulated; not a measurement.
{"material": "amorphous SiO₂/largely crystalline HfO₂ with an oxide layer of 75% Mo and 25% P", "family": "dipole layers between amorphous silica and largely crystalline hafnia", "design": {"dopant": "Mo", "codopant": "P", "share": 25}, "added_cations_1e14_per_cm2": {"Mo": 5.44, "P": 1.81}, "method": "Learned potentials made this structure. NEP89 quenched the two films, and PET-MAD relaxed them, and then, with every mass set to 25 u, melted the middle of the stack at 5000 K, held it at 3200 K for 4.5 ps, cooled it to 1400 K in 9 ps and then to 100 K, and relaxed it. r²SCAN at 500 eV (PAW, Γ point, dipole correction) then relaxed it for up to 12 steps, towards 0.12 eV/Å. Atoms tagged 0 stayed where the potentials put them, and those tagged 2 moved as one body. The undoped stacks' and crystalline oxides' values were calculated beforehand in the DFT code, with the same PAW files. A threshold shift is the vacuum step of a blank, which is the same stack with a layer of HfO₂, less this stack's. In trials with P alone, no chain of bonds joined the silica to the hafnia in 3 of 16 cells. The shift of such a cell is that of two separate faces with the oxide between them, and not of a bonded gate stack.", "check_against_measurements": "This method missed its check: for six elements, differences between mean shifts were 0.32 V off, where 0.25 was allowed and predicting no change gives 0.44. That supports a large change's direction, and not its size. The other quantities are unchecked. No measured shift was compared for Mo. No measured shift was compared for P.", "limits": "There is no silicon channel, gate metal or fixed charge, and the layer was put at the interface by hand. The potentials have no explicit long-range electrostatics. PET-MAD's energies favour large dipoles more than r²SCAN's do, so it probably exaggerates differences between layers. The slab's free faces can set its gap. The melt's height is fixed by an assumed volume for each oxide, which the added thickness mostly repeats.", "note": "This is one small glass. Its step scatters from glass to glass by 0.6 to 1.2 V, depending on the layer, so only the mean of many is a prediction. A state's shares are as the DFT code divides it among the atoms, and another division would give other shares.", "zero_of_the_shifts": "The blank only adds HfO₂ to HfO₂, which should shift nothing, yet its vacuum step lies 0.26 ± 0.05 V from that of the stack with no layer, for an unknown cause. So the zero of these shifts is unsure by about that much, and those from the blank were mostly more negative than the measured ones. This layer's mean shift is negative from the blank and positive from the stack with no layer, so the calculation doesn't show which way it moves a threshold.", "r2SCAN": {"vacuum_step_hafnia_less_silica_eV": -0.032, "slab_gap_eV": 1.107, "highest_filled_state_shares": {"O": 0.96, "Si": 0.0, "Hf": 0.04, "Mo": 0.0, "P": 0.0}, "lowest_empty_state_shares": {"O": 0.37, "Si": 0.02, "Hf": 0.0, "Mo": 0.61, "P": 0.01}, "threshold_shift_V": -1.823, "largest_force_left_eV_per_angstrom": 0.083, "dopants": {"Mo": {"effective_coordination_number": 4.22, "oxygen_bond_angstrom": 1.798, "share_of_its_oxygens_on_Si": 0.36, "share_of_its_oxygens_on_Hf": 0.2}, "P": {"effective_coordination_number": 3.95, "oxygen_bond_angstrom": 1.534, "share_of_its_oxygens_on_Si": 0.25, "share_of_its_oxygens_on_Hf": 0.5}}, "Si_O_Si_bridges": 42, "oxygens_on_one_Si": 12, "O_O_bonds": 0}, "structure_from_the_learned_potentials": {"cell_angstrom": [10.5, 10.5, 31.0], "elements": "O O O O O O O O O O Si O O Si O Si O Si Si Si O O Si O Si Si O O O O O O O O O Si Si Si Si O O O O Si Si Si Si O O O O O O Si O Si Si Si O Si Si O O O Si O O O O O O O Hf O O Hf O O O Hf Hf O Hf O Hf Hf Hf Hf O Hf O O Hf O O O Hf Hf Hf O O O O O O O O O O O O Hf Hf O Hf Hf O O O Hf O O Hf O O O O O Hf O O O O O O Hf O O Hf O O O O Hf O Mo O Mo O Mo O O O Mo O O P O O O O O P O Mo O O O Mo O O O O O O", "tags": "0000001010011001100101110011100000010111111100110101001010111010101111111112112222111122112121221122222111122212112212111111212121221221221122221111111111111111111111111111111", "positions_angstrom": [[5.554, 1.892, 6.42], [6.562, 4.452, 5.912], [10.26, 9.547, 7.857], [0.335, 1.472, 8.976], [4.855, 10.169, 7.784], [3.696, 0.195, 5.444], [9.732, 4.292, 12.14], [0.95, 10.071, 5.53], [2.934, 7.475, 14.47], [6.982, 8.707, 7.885], [5.445, 3.518, 6.714], [4.215, 9.642, 15.384], [3.503, 9.512, 10.781], [2.313, 3.588, 6.348], [0.058, 5.784, 8.123], [4.258, 6.329, 9.59], [1.605, 5.55, 12.337], [0.138, 5.9, 6.508], [1.889, 1.726, 8.58], [4.358, 8.311, 14.46], [4.656, 7.613, 8.689], [5.691, 5.595, 9.9], [3.524, 10.007, 16.832], [7.92, 4.284, 10.27], [2.177, 0.62, 5.904], [10.296, 10.442, 9.186], [8.357, 3.933, 17.756], [2.161, 0.506, 12.356], [10.128, 0.862, 12.265], [8.821, 9.131, 5.827], [3.919, 3.954, 6.256], [5.776, 3.847, 8.304], [0.394, 7.495, 6.158], [2.238, 0.575, 7.512], [6.264, 9.827, 5.644], [4.917, 9.579, 11.559], [7.304, 8.705, 6.272], [2.312, 0.076, 10.803], [1.308, 5.619, 9.193], [1.679, 8.148, 12.383], [8.951, 10.373, 10.058], [7.955, 6.103, 12.371], [2.939, 5.622, 8.818], [0.792, 4.28, 11.735], [7.601, 5.665, 6.354], [6.919, 4.729, 9.108], [9.014, 10.352, 11.685], [4.849, 8.661, 12.928], [7.612, 5.646, 7.976], [7.265, 3.355, 12.594], [9.173, 5.46, 5.907], [1.39, 9.478, 14.695], [2.057, 3.175, 7.895], [10.387, 9.056, 6.314], [0.999, 9.875, 10.163], [5.102, 0.3, 6.3], [8.174, 4.51, 11.878], [5.566, 8.991, 8.65], [0.97, 4.317, 10.121], [1.463, 8.057, 13.983], [0.992, 1.475, 12.883], [7.103, 7.134, 5.817], [6.859, 1.225, 14.554], [1.957, 2.213, 5.481], [2.066, 6.876, 11.485], [1.336, 4.87, 5.998], [5.904, 9.282, 10.269], [9.454, 10.142, 15.113], [1.379, 2.932, 12.346], [1.15, 6.925, 10.15], [2.726, 1.407, 9.925], [7.65, 0.564, 12.162], [4.847, 0.967, 19.681], [9.22, 3.676, 15.086], [8.097, 2.153, 21.87], [1.322, 7.249, 24.024], [6.648, 7.096, 19.92], [3.501, 10.354, 20.643], [8.322, 5.884, 25.5], [10.072, 4.584, 25.129], [4.824, 2.0, 24.027], [4.824, 5.881, 25.496], [9.934, 5.749, 21.397], [8.211, 9.796, 21.858], [1.512, 1.08, 20.292], [7.805, 5.58, 18.892], [6.57, 9.833, 25.126], [6.575, 4.588, 25.127], [6.611, 2.064, 19.769], [6.724, 8.403, 21.442], [6.571, 8.36, 23.734], [1.628, 2.167, 21.896], [1.321, 1.998, 24.028], [10.086, 1.587, 16.843], [1.321, 8.689, 25.549], [8.32, 0.631, 25.503], [4.842, 5.962, 20.239], [10.132, 9.17, 21.716], [10.07, 9.835, 25.127], [3.073, 3.11, 23.742], [10.072, 3.11, 23.741], [8.319, 8.69, 25.546], [4.826, 3.44, 25.553], [1.054, 7.442, 21.856], [10.04, 0.35, 20.319], [4.883, 4.74, 21.771], [4.855, 2.251, 21.827], [4.819, 0.631, 25.499], [10.072, 8.36, 23.737], [3.072, 8.362, 23.737], [0.1, 9.328, 17.259], [8.322, 7.248, 24.022], [3.161, 3.508, 21.421], [9.886, 5.577, 19.36], [4.821, 7.249, 24.022], [3.073, 4.584, 25.129], [3.266, 2.24, 19.811], [1.323, 5.88, 25.497], [6.214, 10.058, 20.447], [6.584, 3.468, 21.299], [8.164, 4.801, 20.985], [8.546, 7.321, 17.714], [1.205, 4.614, 19.09], [1.085, 4.671, 21.183], [8.323, 3.441, 25.553], [8.54, 7.339, 21.958], [10.069, 5.832, 23.541], [6.107, 4.604, 19.494], [8.322, 1.998, 24.029], [1.4, 9.993, 21.859], [1.321, 3.438, 25.556], [3.064, 0.582, 23.542], [10.427, 7.379, 14.158], [3.072, 5.833, 23.542], [10.068, 0.582, 23.544], [2.848, 8.677, 21.379], [4.822, 8.689, 25.55], [6.569, 0.583, 23.542], [8.028, 0.734, 20.458], [4.787, 7.658, 21.844], [1.319, 0.63, 25.501], [6.574, 5.833, 23.539], [6.575, 3.111, 23.74], [3.07, 9.836, 25.127], [0.876, 1.554, 14.493], [9.686, 3.375, 16.679], [3.582, 7.555, 19.635], [6.412, 1.687, 13.021], [0.791, 2.686, 19.242], [4.69, 3.546, 15.281], [2.164, 0.363, 16.742], [5.208, 2.656, 16.619], [9.23, 8.765, 12.139], [0.413, 0.227, 15.745], [7.877, 6.44, 15.038], [3.19, 4.858, 19.779], [2.424, 7.88, 18.61], [0.59, 4.378, 17.039], [3.085, 8.465, 17.345], [6.465, 6.019, 17.128], [8.111, 10.089, 18.515], [4.532, 0.139, 17.908], [6.477, 6.239, 15.643], [5.162, 0.6, 12.121], [9.279, 8.792, 18.311], [3.116, 4.062, 15.59], [4.844, 2.645, 13.661], [9.752, 8.21, 19.922], [8.649, 7.508, 13.45], [1.717, 8.95, 19.448], [5.502, 7.381, 15.208], [1.661, 6.641, 18.279], [5.893, 4.978, 14.927], [3.628, 6.723, 11.056], [7.492, 8.616, 13.899]]}, "structure_after_r2SCAN": {"cell_angstrom": [10.5, 10.5, 31.0], "elements": "O O O O O O O O O O Si O O Si O Si O Si Si Si O O Si O Si Si O O O O O O O O O Si Si Si Si O O O O Si Si Si Si O O O O O O Si O Si Si Si O Si Si O O O Si O O O O O O O Hf O O Hf O O O Hf Hf O Hf O Hf Hf Hf Hf O Hf O O Hf O O O Hf Hf Hf O O O O O O O O O O O O Hf Hf O Hf Hf O O O Hf O O Hf O O O O O Hf O O O O O O Hf O O Hf O O O O Hf O Mo O Mo O Mo O O O Mo O O P O O O O O P O Mo O O O Mo O O O O O O", "tags": "0000001010011001100101110011100000010111111100110101001010111010101111111112112222111122112121221122222111122212112212111111212121221221221122221111111111111111111111111111111", "positions_angstrom": [[5.554, 1.892, 6.42], [6.562, 4.452, 5.912], [10.26, 9.547, 7.857], [0.335, 1.472, 8.976], [4.855, 10.169, 7.784], [3.696, 0.195, 5.444], [9.753, 4.294, 12.128], [0.95, 10.071, 5.53], [2.893, 7.579, 14.458], [6.982, 8.707, 7.885], [5.445, 3.518, 6.714], [4.126, 9.828, 15.282], [3.502, 9.522, 10.733], [2.313, 3.588, 6.348], [0.058, 5.784, 8.123], [4.26, 6.333, 9.596], [1.592, 5.591, 12.305], [0.138, 5.9, 6.508], [1.889, 1.726, 8.58], [4.29, 8.458, 14.434], [4.656, 7.613, 8.689], [5.693, 5.596, 9.898], [3.419, 10.204, 16.727], [7.933, 4.282, 10.25], [2.177, 0.62, 5.904], [10.296, 10.442, 9.186], [8.277, 4.039, 17.742], [2.163, 0.511, 12.341], [10.149, 0.938, 12.171], [8.821, 9.131, 5.827], [3.919, 3.954, 6.256], [5.776, 3.847, 8.304], [0.394, 7.495, 6.158], [2.238, 0.575, 7.512], [6.264, 9.827, 5.644], [4.909, 9.618, 11.522], [7.304, 8.705, 6.272], [2.31, 0.082, 10.791], [1.318, 5.647, 9.184], [1.658, 8.184, 12.36], [8.941, 10.402, 10.044], [7.98, 6.14, 12.284], [2.946, 5.632, 8.81], [0.807, 4.306, 11.712], [7.601, 5.665, 6.354], [6.919, 4.729, 9.108], [9.012, 10.41, 11.677], [4.811, 8.734, 12.899], [7.612, 5.646, 7.976], [7.293, 3.407, 12.592], [9.173, 5.46, 5.907], [1.275, 9.549, 14.639], [2.057, 3.175, 7.895], [10.387, 9.056, 6.314], [1.004, 9.876, 10.146], [5.102, 0.3, 6.3], [8.203, 4.54, 11.854], [5.566, 8.991, 8.65], [0.963, 4.352, 10.098], [1.402, 8.123, 13.964], [1.005, 1.522, 12.83], [7.103, 7.134, 5.817], [6.609, 1.332, 14.524], [1.957, 2.213, 5.481], [2.064, 6.916, 11.472], [1.336, 4.87, 5.998], [5.912, 9.283, 10.256], [9.362, 10.334, 14.856], [1.435, 2.954, 12.258], [1.171, 6.966, 10.12], [2.728, 1.416, 9.918], [7.668, 0.628, 12.199], [4.676, 1.184, 19.588], [9.036, 3.732, 15.076], [7.93, 2.348, 21.721], [1.154, 7.434, 23.866], [6.492, 7.279, 19.779], [3.322, 10.536, 20.48], [8.154, 6.069, 25.342], [9.904, 4.77, 24.971], [4.657, 2.185, 23.869], [4.657, 6.066, 25.338], [9.795, 5.953, 21.256], [8.04, 9.997, 21.709], [1.327, 1.292, 20.143], [7.658, 5.746, 18.79], [6.402, 10.018, 24.968], [6.407, 4.773, 24.969], [6.446, 2.269, 19.626], [6.557, 8.601, 21.293], [6.403, 8.546, 23.576], [1.44, 2.381, 21.739], [1.154, 2.184, 23.87], [9.973, 1.67, 16.752], [1.153, 8.874, 25.391], [8.152, 0.816, 25.345], [4.681, 6.154, 20.117], [9.952, 9.383, 21.576], [9.902, 10.02, 24.969], [2.905, 3.295, 23.584], [9.905, 3.296, 23.583], [8.151, 8.875, 25.388], [4.658, 3.626, 25.395], [0.876, 7.647, 21.692], [9.861, 0.573, 20.161], [4.708, 4.931, 21.64], [4.689, 2.43, 21.656], [4.651, 0.816, 25.341], [9.904, 8.545, 23.579], [2.904, 8.547, 23.579], [-0.102, 9.447, 17.072], [8.154, 7.434, 23.864], [2.981, 3.712, 21.279], [9.753, 5.813, 19.222], [4.653, 7.434, 23.864], [2.906, 4.77, 24.971], [3.074, 2.443, 19.665], [1.155, 6.065, 25.339], [6.041, 10.253, 20.304], [6.421, 3.66, 21.17], [8.024, 4.99, 20.841], [8.304, 7.492, 17.573], [1.061, 4.835, 18.936], [0.956, 4.882, 21.029], [8.155, 3.627, 25.395], [8.386, 7.541, 21.794], [9.902, 6.017, 23.383], [5.953, 4.79, 19.38], [8.155, 2.183, 23.871], [1.224, 10.2, 21.679], [1.154, 3.623, 25.398], [2.897, 0.768, 23.384], [10.378, 7.408, 14.119], [2.904, 6.019, 23.384], [9.9, 0.767, 23.386], [2.672, 8.875, 21.24], [4.654, 8.874, 25.392], [6.402, 0.768, 23.384], [7.854, 0.933, 20.312], [4.626, 7.852, 21.691], [1.151, 0.815, 25.343], [6.406, 6.018, 23.381], [6.407, 3.296, 23.582], [2.903, 10.021, 24.969], [0.867, 1.66, 14.423], [9.584, 3.483, 16.653], [3.408, 7.726, 19.511], [6.364, 1.767, 12.942], [0.601, 2.916, 19.06], [4.365, 3.824, 14.796], [2.032, 0.509, 16.626], [4.561, 2.939, 16.212], [9.236, 8.831, 12.122], [0.279, 0.349, 15.648], [7.772, 6.495, 14.937], [3.039, 5.044, 19.622], [2.286, 8.072, 18.461], [0.47, 4.55, 16.878], [3.015, 8.655, 17.232], [6.335, 6.014, 16.981], [7.93, 10.278, 18.348], [4.41, 0.39, 17.778], [6.354, 6.35, 15.526], [5.163, 0.652, 12.012], [9.064, 8.959, 18.15], [2.778, 4.377, 14.763], [4.773, 2.82, 13.293], [9.58, 8.435, 19.754], [8.603, 7.554, 13.399], [1.55, 9.137, 19.269], [5.471, 7.597, 15.216], [1.539, 6.836, 18.073], [5.663, 5.224, 14.693], [3.631, 6.74, 11.055], [7.419, 8.656, 13.784]]}, "run_times": ["melt and quench of 2 cells with the learned potential PET-MAD, 64 runs (175 atoms): 2,249 to 5,786 s each on 4 vCPUs (AMD EPYC, Intel Xeon).", "r²SCAN relaxation, 127 runs (175 atoms): 171 to 1,363 s each on 16 vCPUs (AMD EPYC, Intel Xeon).", "HSE06 single point, 3 runs (175 atoms): 626 to 751 s each on 16 vCPUs (AMD EPYC).", "r²SCAN relaxation (175 atoms): 1,046 s on 16 vCPUs (Intel Xeon)."]}